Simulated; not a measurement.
{"formula": "YTi2Co3", "space_group": "P4/mmm", "property": "Bader charges", "method": {"name": "r²SCAN, with Bader's analysis of the density", "program": "our DFT code", "known_error": "In our tests on over 100 crystals, our DFT code's and VASP's mean charges of an element differed by 0.01 e in the median, and by about 0.3 e at most, in perchlorates, where our DFT code's match a calculation with all the electrons."}, "notes": ["Sites are numbered by element in the order of the structure's list, and are given only where an element's atoms differ by 0.05 e or more.", "A Bader charge is not an oxidation state: in a salt it's usually smaller, and in an alloy it also counts how the atoms share the space.", "Our own script averages the atoms' charges, and gives any maximum of the density on a bond between two like atoms of a non-metal or metalloid to those atoms.", "Electrons between the atoms, as in an electride, count as an atom's unless the density has a maximum there.", "The remaining notes are on the crystal's structure and ground state.", "r²SCAN puts the magnetic metals Cr, Fe and Co too low in energy beside many of their compounds, so one that has been made can seem unstable, most of all where that element is among its competing phases.", "r²SCAN can give a metal moments that are too large, or that the real one lacks, and can choose the wrong order."], "structure": {"cell": {"a": 3.079, "c": 9.555}, "sites": [["Y", "1a", 0, 0, 0], ["Ti", "2g", 0, 0, 0.3435], ["Co", "1d", 0.5, 0.5, 0.5], ["Co", "2h", 0.5, 0.5, 0.2073]], "relaxed_in": "r²SCAN", "starting_structure": "a calculated one from the Alexandria database"}, "values": {"mean_charges_e": {"Y": 1.38, "Ti": 1.32, "Co": -1.34}, "charges_of_unlike_sites_e": {"Co1": -1.21, "Co2": -1.4}, "mean_basin_volumes_Å3": {"Y": 15.1, "Ti": 10.2, "Co": 18.4}}, "ground_state": {"method": "r²SCAN", "program": "our DFT code", "energy_above_hull_meV_per_atom": 40, "magnetic_order": "ferromagnetic"}, "run_times": {"this_property": ["Our DFT code, r²SCAN single point with Bader charges (6 atoms, 972 k-points, spin-polarised): 43 s on 4 vCPUs (AMD EPYC)."]}}